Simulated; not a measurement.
{"formula": "Ni2NbAl", "space_group": "Fm-3m", "property": "core-level shift in X-ray photoemission", "of": {"line": "Nb 3d", "reference": "niobium, in space group 229"}, "method": {"name": "r²SCAN without spin–orbit coupling, with a core electron lifted to the Fermi level on one atom in a supercell of 32 atoms, and the valence electrons relaxed (ΔSCF). Our own script subtracts the reference crystal's result", "program": "VASP 6.6.1", "known_error": "In our tests on 43 lines of metals it missed the measured shifts by 0.3 eV on average, and Pd's and Pt's in intermetallics were about 0.6 too high."}, "notes": ["A positive shift is a higher binding energy than the reference's. The initial-state part is from the level's depth in the ground state, and the screening part is positive where the hole is screened less well than in the reference. Satellites, vibrations and surfaces are left out.", "The level's depth is from the crystal's own cell, and the screening part from two runs of the supercell with the same settings, with the hole and without. There the hole's atom is a species of its own, and the others may have softer PAW files.", "The reference was calculated at its measured structure.", "The remaining notes are on the crystal's structure and ground state.", "A real form can lie above another if it is made at high pressure or temperature. DFT can also misrank two forms, as r²SCAN puts rutile above anatase, and hcp Co above bcc."], "values": {"binding_energy_from_the_fermi_level_eV": 203.51, "binding_energy_shift_eV": 1.21, "initial_state_part_eV": 1.27, "screening_part_eV": -0.06, "counted_from": "the Fermi level", "reference_counted_from": "the Fermi level"}, "structure": {"cell": {"a": 5.948}, "sites": [["Ni", "8c", 0.25, 0.25, 0.25], ["Nb", "4a", 0, 0, 0], ["Al", "4b", 0.5, 0.5, 0.5]], "relaxed_in": "r²SCAN", "starting_structure": "a calculated one from the Materials Project"}, "ground_state": {"method": "r²SCAN", "program": "our DFT code", "energy_above_hull_meV_per_atom": 19, "magnetic_order": "none"}, "notes_on_the_results": {"notes": ["The remaining notes are on the crystal's structure and ground state.", "The crystal lies 19 meV per atom above another structure of this formula, one from Alexandria in space group P6_3/mmc."]}, "run_times": {"this_property": ["VASP, r²SCAN ground state with its core levels, 2 runs: 19 s (1 atom, 23×23×23 k-mesh) and 80 s (4 atoms, 16×16×16 k-mesh) on 16 vCPUs (AMD EPYC).", "VASP, r²SCAN ΔSCF core-level binding energy from a ground state and a core-hole run, 2 runs (4×4×4 k-mesh): 7.2 min (27 atoms) and 8.5 min (32 atoms) on 16 vCPUs (AMD EPYC).", "Together these used 4.6 vCPU-hours.", "Its runs, timed or not, include those on its reference."]}}